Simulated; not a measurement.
{"formula": "Sr2Rh3PtBi4", "space_group": "P-4m2", "property": "optical response and colour of a metal", "method": {"name": "r²SCAN+rVV10", "program": "dft", "known_error": "In our tests on 21 metals, its reflectance near 633 nm missed the measured one by 4 percentage points in the median, but by 19 to 28 in copper, TiN and AuAl₂, and in an earlier test by 38 in VN."}, "notes": ["The spectrum is that of independent particles, without local fields or spin–orbit coupling. The free electrons' damping isn't calculated, but taken as 0.1 eV. The transitions between bands are smeared by 0.1 eV, and their lifetimes, which would smooth peaks and dips, are left out.", "A reflectance is a flat surface's at normal incidence, and the colour is that of its mirror reflection in daylight. They and ε are means over polarisations. The film is free-standing and has that mean ε, and the sunlight is AM1.5G. The sphere is far smaller than the wavelength, and a value for a range is a mean over photon energy. The dip is the lowest clear local minimum from 390 to 750 nm, and its place is only rough.", "The lowest plasmon is taken as the first energy at which ε₁ rises through zero with an ε₂ under 2, or under 5 if that zero is sharp. The strongest peak of energy loss can lie far higher. Over 8 eV ε₁ often grazes zero, so the plasmon can be many eV wide, and another zero could have counted. Its energy hasn't been tested against measurement."], "structure": {"cell": {"a": 4.804, "c": 10.464}, "sites": [["Sr", "2g", 0, 0.5, 0.2438], ["Rh", "1a", 0, 0, 0], ["Rh", "2g", 0, 0.5, 0.6211], ["Pt", "1b", 0.5, 0.5, 0], ["Bi", "1c", 0.5, 0.5, 0.5], ["Bi", "1d", 0, 0, 0.5], ["Bi", "2g", 0, 0.5, 0.8743]], "relaxed_in": "r²SCAN+rVV10", "starting_structure": "a calculated one from the Alexandria database"}, "values": {"unscreened_plasma_energy_of_free_electrons_eV": 4.04, "least_unscreened_plasma_energy_over_polarisations_eV": 2.36, "polarisation_of_plasmon_and_onset": "across c", "lowest_plasmon_eV": 13.6, "interband_onset_eV": null, "reflectance_percent": {"450 nm": 34, "550 nm": 46, "633 nm": 49, "650 nm": 49}, "permittivity_at_633_nm": {"ε1": -2.5, "ε2": 11}, "dip_in_reflectance": {"wavelength_nm": 420, "reflectance_percent": 31}, "interband_ε2": {"0.5 eV": 49, "0.75 eV": 46, "1 eV": 30, "1.25 eV": 25, "1.5 eV": 13, "2 eV": 10, "3 eV": 7.1, "5 eV": 8.1}, "plasmonic_quality_−ε1/ε2_at_633_nm": 0.24, "colour_CIELAB": {"L*": 73, "a*": -2, "b*": 12, "C*": 12}, "sunlight_absorbed_by_an_opaque_piece_percent": 43, "daylight_through_a_10_nm_film_percent": 42, "width_of_hyperbolic_range_eV": 0.0, "absorption_of_a_small_sphere_in_water_um2_per_um3": {"400 to 700 nm": 26, "700 to 1350 nm": 7.6}, "mean_interband_ε2_from_800_to_2500_nm": 32}, "ground_state": {"method": "r²SCAN+rVV10", "program": "dft", "energy_above_hull_meV_per_atom": 60, "magnetic_order": "none"}, "notes_on_the_results": {"notes": ["The free electrons' plasma energy is 4.04 eV (4.7 across c and 2.4 along c). The plasmon is given for light polarised across c, where the crystal conducts best. That polarisation's ε₁ first rises through zero at 2.30 eV, but with an ε₂ of 9.1 that is too damped to count as a plasmon. The lowest zero that is sharp, or has little loss, is the plasmon at 13.60 eV.", "Up to 8 eV, the mean ε₂ of the transitions between bands has a local peak of 9.1 at 4.2 eV. For light polarised across c, the ε₂ of the transitions between bands is already over 1 at 0.3 eV, the lowest energy that is looked at, so no onset is given. A clear window, in which it stays under 1 just above the plasmon, is looked for only where the plasmon lies under 5 eV.", "At 633 nm, by axis, ε is −1.2 + 10i across c and −5.0 + 12i along c. Depending on the polarisation, it reflects 45% across c and 56% along c, a contrast of 10 points by the unrounded values.", "Between 0.5 and 5 eV, a small sphere of it in water absorbs with its most prominent peak at 2.67 eV, where its cross-section for each volume is 35 μm² per μm³ and ε is −1.8 + 4.7i for the polarisation that absorbs most. By 5 eV that cross-section has risen further, to 53. The sphere's plasmon needs ε₁ near −3.5 and a small ε₂.", "From 4.96 eV to 6.81 eV, ε₁ is negative for one polarisation and positive for another, and that is the widest of several such stretches. But to count as hyperbolic it has to be larger in size than ε₂ in both, and no such range is 0.05 eV wide. Within that stretch it comes nearest at 6.08 eV, where ε is −1.4 + 6.2i across c and 1.8 + 5.7i along c."]}, "run_times": {"this_property": ["r²SCAN+rVV10 single point with independent-particle optics (10 atoms, 294 k-points, 147-point k-mesh for the optics, 176 bands, k·p interpolation between the k-points): 1.9 min on 4 vCPUs (AMD EPYC)."]}}